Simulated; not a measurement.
{"subject": "Diffusion of one N adatom on Al(110)", "series": ["Adatoms on Al(110), in which the adatom changes", "N adatoms on metals' fcc (110) faces, in which the substrate's metal changes"], "substrate": "The cell has Al₈₄ and one adatom, in 11.28 × 11.97 Å at 90°, and is 24.0 Å high. It was cut from the fcc crystal (a = 3.990 Å in r²SCAN+rVV10), with close-packed rows along x, and its lowest 36 atoms are held. The clean slab was relaxed in each semilocal method, also from one random shake, which found nothing lower by over 0.02 eV. No other reconstruction was tried, whatever the real face does.", "method": {"r²SCAN+rVV10": "Plane-wave PAW in the DFT code, with a cutoff of 510 eV (the middle of a smooth one), 3 × 3 k-points centred on Γ, Gaussian smearing of 0.15 eV extrapolated to zero, and a dipole correction. Sites and saddles were run without spin, unless a test of each found a lower magnetic state. Each site and saddle is converged to 0.03 eV/Å on DFT's own forces, and each saddle's DFT curvature along its path is negative or nearly zero, unless a doubt says otherwise. Forces had an SCF tolerance of 1e-6 eV an atom, which is looser than the default. Each energy had the default, and the program's search for lower electronic states.", "PBEsol": "Converged in the same way at its own lattice constant (+0.6%), with a cutoff of 510 eV. Its points began at r²SCAN+rVV10's, and it had no search of its own for other sites or paths.", "RPBE": "Converged in the same way at its own lattice constant (+1.9%), with a cutoff of 510 eV. Its points began at r²SCAN+rVV10's, and it had no search of its own for other sites or paths.", "search": "The learned potential PET-MAD-S v1.6.0, corrected to this case's 23 r²SCAN+rVV10 points, proposed the structures. From 7 unlike places it found 4 sites and traced 6 paths between sites. Exchange with the surface's atoms isn't covered. Every energy here is DFT's, but which sites a saddle joins, and the stability of each point in other directions, rest on that corrected potential.", "left_out": "The energies have no zero-point or thermal part, and no spin–orbit coupling. The cell is neutral, and the surface has no defects but those named."}, "known_errors": ["Against 87 measured barriers on flat faces, mostly of metals, r²SCAN+rVV10's median error is 26% (0.08 eV), more often too high than too low, which misses our mark of 20%. Between cases that share an adatom or a substrate and differ by over 0.1 eV, it has the right order in 169 of 186 pairs, with a mean error of 47% of the mean difference. The measurements have errors too, and those of different laboratories sometimes differ severalfold. On the 67 that all three have, the median errors are 25% in r²SCAN+rVV10, 26% in PBEsol and 19% in RPBE.", "Against 26 measured adsorption energies of metal atoms, nearly all on metals, r²SCAN+rVV10's median error is 26% (0.53 eV; always guessing the measured median gives 15%), and it binds too strongly in 21. That misses our mark of 10%.", "A harder search from other starts, begun on another potential, was made for 24 random cases of this sort. It changed none of 31 barriers by over 0.03 eV, and 2 more had a value in only one of the searches. Rearranged structures are only met by chance, and it met one over 0.1 eV below the usual search's lowest in 1 of those cases. In one its lowest site was 1.6 eV (20%) higher.", "In 15 random cases on flat metals, two more layers with a finer k-mesh and more vacuum changed barriers by a mean of 0.01 eV (2% of their mean size) and at most 0.03 eV, and adsorption energies by a mean of 0.04 eV (1% or less of their mean size) and at most 0.14 eV. In 1 case the larger cell gave no barrier. In one more the two cells' lowest sites were unlike structures, 2.8 eV apart.", "In 11 random cases on flat metals, a wider cell changed barriers by a mean of 0.01 eV (3% of their mean size) and at most 0.07 eV, and adsorption energies by a mean of 0.04 eV (1% of their mean size) and at most 0.11 eV. In one more the two cells' lowest sites were unlike structures, 1.1 eV apart."], "meanings": "An adsorption energy is from the clean slab and the free atom, and is negative where the atom binds. A barrier for hopping is the highest saddle on the lowest route that was found from the adatom's lowest site to a copy of it, less that site's energy. A structure counts as rearranged, and not as a site, if an atom of the slab has left its place, or if the adatom lies over 2 Å below where it would touch the slab from above (by covalent radii).", "energies_eV": {"barrier for hopping, in the easiest direction": {"r²SCAN+rVV10": 0.796, "PBEsol": 0.673, "RPBE": 0.634}, "adsorption energy": {"r²SCAN+rVV10": -6.206, "PBEsol": -6.729, "RPBE": -5.862}}, "agreement_between_methods": ["The barrier for hopping spans 0.162 eV among these 3 methods, or 23% of their mean size.", "The adsorption energy spans 0.867 eV among these 3 methods, or 14% of their mean size.", "They agree on the sign of each energy that more than one of them gives."], "rates_per_second": {"about": "At 25, 100, 250 and 400 °C, for crossing one copy of that saddle from the site that its barrier counts from, by transition-state theory with no tunnelling or recrossing. Every method takes r²SCAN+rVV10's prefactors, which treat the adatom alone, on a held slab, as a quantum harmonic oscillator. The prefactors haven't been checked against measurements, and an error of 0.1 eV in a barrier changes a rate 49-fold at 25 °C and 5.6-fold at 400 °C.", "hopping, in the easiest direction": {"prefactor": "1.6e13, 1.5e13, 1.4e13, 1.4e13 (from vibrations of 11.6, 15.6 and 17.3 THz at the site, and 14.2 and 16.7 THz across the saddle)", "r²SCAN+rVV10": "5.6e-1, 2.7e2, 3.0e5, 1.5e7", "PBEsol": "6.8e1, 1.2e4, 4.6e6, 1.3e8", "RPBE": "3.1e2, 4.1e4, 1.1e7, 2.5e8", "fastest_over_slowest": "5.5e2, 1.5e2, 36, 16"}}, "routes_in_r²SCAN+rVV10": {"barrier for hopping, in the easiest direction": "Routes of this height span the whole plane. On the corrected potential one of them has 2 moves, of 1.5 and 1.5 Å, and advances by (2.8, 0.0) Å."}, "sites_and_saddles_in_r²SCAN+rVV10": {"lowest site": {"place": "a long bridge, in the trough", "nearest_neighbours_A": "3 Al at 1.90, 1 Al at 1.91", "height_over_the_clean_slab's_outermost_atom_A": -0.25, "most_displaced_atom_of_the_slab": "Al, by 0.15 Å", "adatom's_Bader_charge_e": -2.62, "adatom's_Hirshfeld_moment_muB": 0.0, "change_in_the_work_function_eV": 0.0, "atoms_around_the_adatom_A": "N 0.00 0.00 0.00; Al -1.54 0.00 -1.11; Al 1.54 0.00 -1.12; Al 0.00 1.87 0.34; Al 0.00 -1.87 0.34; Al 0.00 2.06 -2.57; Al 0.00 -2.06 -2.57; Al 2.88 2.03 0.29; Al -2.88 2.03 0.29; Al -2.88 -2.03 0.29; Al 2.88 -2.03 0.29; Al 1.41 0.00 -3.93; Al -1.41 0.00 -3.93"}, "saddle of the hop": {"energy_over_the_lowest_site_eV": 0.796, "place": "0.6 Å from a hollow of the trough", "nearest_neighbours_A": "1 Al at 1.86, 1 Al at 1.88, 1 Al at 1.91", "height_over_the_clean_slab's_outermost_atom_A": 0.29, "most_displaced_atom_of_the_slab": "Al, by 0.48 Å", "adatom's_Bader_charge_e": -2.44, "adatom's_Hirshfeld_moment_muB": 0.0, "change_in_the_work_function_eV": 0.01, "adatom's_rough_share_of_the_motion_along_the_path": 0.52, "atoms_around_the_adatom_A": "N 0.00 0.00 0.00; Al 0.91 1.61 -0.24; Al -0.67 -0.18 -1.75; Al 0.71 -1.77 -0.12; Al -2.02 1.66 -0.19; Al 2.34 -0.18 -1.80; Al -2.17 -2.24 -0.25; Al 0.85 1.81 -3.07; Al -3.44 -0.22 -1.61; Al 0.83 -2.18 -3.01; Al -0.57 3.66 -1.36; Al -1.99 1.82 -3.03; Al 3.66 1.74 -0.33; Al 3.56 -2.11 -0.30"}, "other site 1": {"energy_over_the_lowest_site_eV": 0.163, "place": "0.6 Å from a short bridge, on a row", "nearest_neighbours_A": "2 Al at 1.81, 1 Al at 1.89", "height_over_the_clean_slab's_outermost_atom_A": 0.46, "most_displaced_atom_of_the_slab": "Al, by 0.35 Å", "adatom's_Bader_charge_e": -2.4, "adatom's_Hirshfeld_moment_muB": 0.0, "change_in_the_work_function_eV": 0.04, "atoms_around_the_adatom_A": "N 0.00 0.00 0.00; Al 1.60 0.74 -0.39; Al -1.60 0.74 -0.39; Al 0.00 -1.25 -1.41; Al 0.00 2.68 -1.83; Al -1.42 0.63 -3.22; Al 1.42 0.63 -3.22; Al 2.84 -1.36 -1.77; Al -2.84 -1.36 -1.77; Al 1.43 -3.40 -0.46; Al -1.43 -3.40 -0.46"}, "other site 2": {"energy_over_the_lowest_site_eV": 0.741, "place": "a hollow of the trough", "nearest_neighbours_A": "1 Al at 1.95, 4 Al at 2.09", "height_over_the_clean_slab's_outermost_atom_A": 0.27, "most_displaced_atom_of_the_slab": "Al, by 0.45 Å", "adatom's_Bader_charge_e": -2.68, "adatom's_Hirshfeld_moment_muB": 0.0, "change_in_the_work_function_eV": -0.04, "atoms_around_the_adatom_A": "N 0.00 0.00 0.00; Al 0.00 0.00 -1.95; Al -1.38 1.56 -0.19; Al 1.38 -1.56 -0.19; Al -1.38 -1.56 -0.19; Al 1.38 1.56 -0.19; Al -2.91 0.00 -1.78; Al 2.92 0.00 -1.78; Al -1.42 2.04 -3.02; Al -1.42 -2.04 -3.02; Al 1.42 -2.04 -3.02; Al 1.42 2.04 -3.02; Al 0.00 3.75 -1.20; Al 0.00 -3.75 -1.20"}}, "clean_surface": {"work_function_eV": {"r²SCAN+rVV10": 4.03, "PBEsol": 4.01, "RPBE": 3.91}}, "free_atom": {"moment_muB": {"r²SCAN+rVV10": 3.0, "PBEsol": 3.0, "RPBE": 3.0}}, "run_times": ["r²SCAN+rVV10 relaxation of a bulk metal in the DFT code (1 atoms): 7 s on 8 vCPUs (AMD EPYC).", "r²SCAN+rVV10 relaxation of a clean slab (84 atoms): 137 s on 16 vCPUs (AMD EPYC).", "search for sites and paths on the learned potential PET-MAD-S v1.6.0 (85 atoms): 460 s on 8 vCPUs (AMD EPYC).", "r²SCAN+rVV10 single points that steer the search in the DFT code, 2 runs (85 atoms): 13 to 14 s each on one H100.", "search for sites and paths on the learned potential PET-MAD-S v1.6.0, corrected to the DFT points so far, 4 runs (85 atoms): 217 to 391 s each on 8 vCPUs (AMD EPYC, Intel Xeon).", "r²SCAN+rVV10 points that settle a minimum, and its search for lower states, in the DFT code, 3 runs (85 atoms): 27 to 62 s each on one H100.", "r²SCAN+rVV10 points that settle a saddle, and its search for lower states, in the DFT code, 2 runs (85 atoms): 35 to 79 s each on one H100.", "r²SCAN+rVV10 single point of a clean slab, with the search for lower states, in the DFT code (84 atoms): 254 s on 16 vCPUs (Intel Xeon 6975P-C).", "r²SCAN+rVV10 states of a free atom in the DFT code (1 atoms): 41 s on 8 vCPUs (AMD EPYC).", "r²SCAN+rVV10 single points for the adatom's vibrations in the DFT code, 2 runs (85 atoms): 21 to 26 s each on one H100.", "PBEsol relaxation of a bulk metal in the DFT code (1 atoms): 5 s on 8 vCPUs (AMD EPYC).", "PBEsol relaxation of a clean slab, 2 runs (84 atoms): 12 to 55 s each on 16 vCPUs (AMD EPYC).", "PBEsol single point of a clean slab, with the search for lower states, in the DFT code (84 atoms): 16 s on one H100.", "PBEsol states of a free atom in the DFT code (1 atoms): 15 s on 8 vCPUs (AMD EPYC).", "PBEsol points that settle a minimum, and its search for lower states, in the DFT code, 2 runs (85 atoms): 22 s each on one H100.", "PBEsol points that settle a saddle, and its search for lower states, in the DFT code, 2 runs (85 atoms): 32 to 72 s each on one H100.", "RPBE relaxation of a bulk metal in the DFT code (1 atoms): 6 s on 8 vCPUs (AMD EPYC).", "RPBE relaxation of a clean slab, 2 runs (84 atoms): 13 to 66 s each on 16 vCPUs (AMD EPYC).", "RPBE single point of a clean slab, with the search for lower states, in the DFT code (84 atoms): 19 s on one H100.", "RPBE states of a free atom in the DFT code (1 atoms): 16 s on 8 vCPUs (AMD EPYC).", "RPBE points that settle a minimum, and its search for lower states, in the DFT code, 2 runs (85 atoms): 28 to 31 s each on one H100.", "RPBE points that settle a saddle, and its search for lower states, in the DFT code, 2 runs (85 atoms): 34 to 36 s each on one H100."]}